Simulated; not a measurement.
{"series": "Ions by the loss of O from ReOFₙ, in the gas", "what_changes": "the number of F ligands, n", "about": "These values are gathered from the members' own records, and the series may have further members that aren't given here. A pair of members is compared in the methods that have both. The methods disagree on it if two put it in opposite orders, each by more than any stated margin, and it's otherwise too close to tell if one is within that margin. Signs are counted likewise. A percentage is null where the mean size is within the margin. Agreement between methods doesn't show that they're right.", "quantities": [{"quantity": "the threshold at 0 K of dissociative attachment, with the electron on what is lost, in eV", "methods_and_checks": ["A threshold is the least energy that an electron has to bring for the parts at rest, with no barrier or resonance calculated, and a negative one means that the step gives out energy. Single points in PySCF, in a triple-zeta basis with diffuse functions (quadruple zeta for CCSD(T)), on ωB97X-D3(BJ) structures, with a shared spin–orbit shift and, unless the value is vertical, zero-point energy. A member may never have been made. Each ion has the lowest form that any start reached. Other isomers weren't searched for, and may lie lower. Thresholds of attachment aren't checked against measurements."], "members": [{"member": "e⁻ + ReO → Re + O⁻", "note": "The methods disagree on the spin of ReO: the doublet is lower in r²SCAN-D4, by up to 0.04 eV. The relaxed ReO is taken as the quartet in every method. The methods disagree on the spin of ReO: the sextet is lower in PBE0-D3(BJ) and r²SCAN-D4, by up to 0.15 eV. The relaxed ReO is taken as the quartet in every method. Its own record has more doubts.", "ωB97M-V": 3.3, "PBE0-D3(BJ)": 3.6, "r²SCAN-D4": 4.02, "B2GP-PLYP-D3(BJ)": 3.7, "CCSD(T)": 3.48}, {"member": "e⁻ + ReOF → ReF + O⁻", "note": "The methods disagree on the spin of ReF: the septet is lower in r²SCAN-D4, by up to 0.07 eV. The relaxed ReF is taken as the quintet in every method.", "ωB97M-V": 4.98, "PBE0-D3(BJ)": 5.26, "r²SCAN-D4": 5.67, "B2GP-PLYP-D3(BJ)": 5.44, "CCSD(T)": 5.24}, {"member": "e⁻ + ReOF2 → ReF2 + O⁻", "note": "CCSD(T) is unsure, since its triples move it by 0.67 eV for this value.", "ωB97M-V": 5.31, "PBE0-D3(BJ)": 5.19, "r²SCAN-D4": 5.59, "B2GP-PLYP-D3(BJ)": 5.65, "CCSD(T)": 5.31}, {"member": "e⁻ + ReOF3 → ReF3 + O⁻", "ωB97M-V": 4.52, "PBE0-D3(BJ)": 4.78, "r²SCAN-D4": 5.04, "B2GP-PLYP-D3(BJ)": 4.97, "CCSD(T)": 4.81}, {"member": "e⁻ + ReOF4 → ReF4 + O⁻", "ωB97M-V": 4.58, "PBE0-D3(BJ)": 4.75, "r²SCAN-D4": 5.12, "B2GP-PLYP-D3(BJ)": 5.14, "CCSD(T)": 4.89}, {"member": "e⁻ + ReOF5 → ReF5 + O⁻", "note": "ωB97M-V is 0.56 eV from CCSD(T) for this value, so the main value is unsure. CCSD(T) is unsure, since its triples move it by 0.86 eV for this value.", "ωB97M-V": 3.11, "PBE0-D3(BJ)": 3.45, "r²SCAN-D4": 4.1, "B2GP-PLYP-D3(BJ)": 3.97, "CCSD(T)": 3.67}], "agreement": {"margin": 0.05, "all methods": {"on_each_member's_sign": {"agree": 6, "disagree": 0}, "on_each_pair's_order": {"agree": 12, "disagree": 2, "too_close_to_tell": 1}}, "PBE0-D3(BJ) against ωB97M-V": {"on_each_member's_sign": {"agree": 6, "disagree": 0}, "on_each_pair's_order": {"agree": 13, "disagree": 1, "too_close_to_tell": 1}, "mean_difference": 0.205, "mean_absolute_difference_as_percent_of_the_mean_size": 5.7, "mean_absolute_difference_in_changes_between_members_as_percent_of_their_mean_size": 16.8}, "r²SCAN-D4 against ωB97M-V": {"on_each_member's_sign": {"agree": 6, "disagree": 0}, "on_each_pair's_order": {"agree": 13, "disagree": 2}, "mean_difference": 0.623, "mean_absolute_difference_as_percent_of_the_mean_size": 14.5, "mean_absolute_difference_in_changes_between_members_as_percent_of_their_mean_size": 26.7}, "B2GP-PLYP-D3(BJ) against ωB97M-V": {"on_each_member's_sign": {"agree": 6, "disagree": 0}, "on_each_pair's_order": {"agree": 14, "disagree": 1}, "mean_difference": 0.512, "mean_absolute_difference_as_percent_of_the_mean_size": 11.9, "mean_absolute_difference_in_changes_between_members_as_percent_of_their_mean_size": 19.2}, "CCSD(T) against ωB97M-V": {"on_each_member's_sign": {"agree": 6, "disagree": 0}, "on_each_pair's_order": {"agree": 14, "disagree": 1}, "mean_difference": 0.267, "mean_absolute_difference_as_percent_of_the_mean_size": 6.2, "mean_absolute_difference_in_changes_between_members_as_percent_of_their_mean_size": 20.0}}}, {"quantity": "the threshold at 0 K of dissociative ionisation, in eV", "methods_and_checks": ["A threshold is the least energy that an electron has to bring for the parts at rest, with no barrier or resonance calculated, and a negative one means that the step gives out energy. Single points in PySCF, in a triple-zeta basis with diffuse functions (quadruple zeta for CCSD(T)), on ωB97X-D3(BJ) structures, with a shared spin–orbit shift and, unless the value is vertical, zero-point energy. A member may never have been made. Each ion has the lowest form that any start reached. Other isomers weren't searched for, and may lie lower. The check that follows covers only the members that are marked as within it. On 16 measured thresholds of dissociative ionisation (of halomethanes, three hydrides and three carbonyls), ωB97M-V is off by a mean of 0.25 eV (2.1%), which passes the limit of 3% that was set beforehand, as do its trends."], "members": [{"member": "e⁻ + ReO → Re⁺ + O + 2 e⁻", "note": "The methods disagree on the spin of ReO: the doublet is lower in r²SCAN-D4, by up to 0.04 eV. The relaxed ReO is taken as the quartet in every method. The methods disagree on the spin of ReO: the sextet is lower in PBE0-D3(BJ) and r²SCAN-D4, by up to 0.15 eV. The relaxed ReO is taken as the quartet in every method. Its own record has more doubts."}, {"member": "e⁻ + ReOF → ReF⁺ + O + 2 e⁻", "note": "CCSD(T) is unsure, since its triples move it by 0.77 eV for this value.", "ωB97M-V": 14.88, "PBE0-D3(BJ)": 14.68, "r²SCAN-D4": 15.12, "B2GP-PLYP-D3(BJ)": 15.1, "CCSD(T)": 14.87}, {"member": "e⁻ + ReOF2 → ReF2⁺ + O + 2 e⁻", "note": "CCSD(T) is unsure, since its triples move it by 0.68 eV for this value.", "ωB97M-V": 15.86, "PBE0-D3(BJ)": 15.68, "r²SCAN-D4": 16.05, "B2GP-PLYP-D3(BJ)": 16.15, "CCSD(T)": 15.96}, {"member": "e⁻ + ReOF3 → ReF3⁺ + O + 2 e⁻", "ωB97M-V": 15.01, "PBE0-D3(BJ)": 14.96, "r²SCAN-D4": 15.31, "B2GP-PLYP-D3(BJ)": 15.29, "CCSD(T)": 15.16}, {"member": "e⁻ + ReOF4 → ReF4⁺ + O + 2 e⁻", "ωB97M-V": 15.86, "PBE0-D3(BJ)": 15.85, "r²SCAN-D4": 16.17, "B2GP-PLYP-D3(BJ)": 16.25, "CCSD(T)": 16.19}, {"member": "e⁻ + ReOF5 → ReF5⁺ + O + 2 e⁻", "note": "ωB97M-V is 0.45 eV from CCSD(T) for this value, so the main value is unsure.", "ωB97M-V": 15.01, "PBE0-D3(BJ)": 15.05, "r²SCAN-D4": 15.46, "B2GP-PLYP-D3(BJ)": 15.57, "CCSD(T)": 15.47}]}, {"quantity": "the threshold at 0 K of dissociative attachment, with the electron on what remains, in eV", "methods_and_checks": ["A threshold is the least energy that an electron has to bring for the parts at rest, with no barrier or resonance calculated, and a negative one means that the step gives out energy. Single points in PySCF, in a triple-zeta basis with diffuse functions (quadruple zeta for CCSD(T)), on ωB97X-D3(BJ) structures, with a shared spin–orbit shift and, unless the value is vertical, zero-point energy. A member may never have been made. Each ion has the lowest form that any start reached. Other isomers weren't searched for, and may lie lower. Thresholds of attachment aren't checked against measurements."], "members": [{"member": "e⁻ + ReOF → ReF⁻ + O", "note": "CCSD(T) is unsure, since its triples move it by 0.62 eV for this value.", "ωB97M-V": 5.29, "PBE0-D3(BJ)": 5.43, "r²SCAN-D4": 5.93, "B2GP-PLYP-D3(BJ)": 5.66, "CCSD(T)": 5.31}, {"member": "e⁻ + ReOF2 → ReF2⁻ + O", "note": "CCSD(T) is unsure, since its triples move it by 0.66 eV for this value.", "ωB97M-V": 4.68, "PBE0-D3(BJ)": 4.84, "r²SCAN-D4": 5.45, "B2GP-PLYP-D3(BJ)": 5.06, "CCSD(T)": 4.78}, {"member": "e⁻ + ReOF3 → ReF3⁻ + O", "ωB97M-V": 4.1, "PBE0-D3(BJ)": 4.31, "r²SCAN-D4": 4.78, "B2GP-PLYP-D3(BJ)": 4.47, "CCSD(T)": 4.23}, {"member": "e⁻ + ReOF4 → ReF4⁻ + O", "note": "The methods disagree on the spin of ReF4⁻: the quintet is lower in PBE0-D3(BJ) and B2GP-PLYP-D3(BJ), by up to 0.10 eV. The relaxed ReF4⁻ is taken as the triplet in every method. CCSD(T) is unsure, since its triples move it by 0.72 eV for this value.", "ωB97M-V": 2.91, "PBE0-D3(BJ)": 3.22, "r²SCAN-D4": 3.76, "B2GP-PLYP-D3(BJ)": 3.43, "CCSD(T)": 3.14}, {"member": "e⁻ + ReOF5 → ReF5⁻ + O", "note": "ωB97M-V is 0.42 eV from CCSD(T) for this value, so the main value is unsure. CCSD(T) is unsure, since its triples move it by 1.26 eV for this value.", "ωB97M-V": 1.21, "PBE0-D3(BJ)": 1.61, "r²SCAN-D4": 2.57, "B2GP-PLYP-D3(BJ)": 2.06, "CCSD(T)": 1.63}], "agreement": {"margin": 0.05, "all methods": {"on_each_member's_sign": {"agree": 5, "disagree": 0}, "on_each_pair's_order": {"agree": 10, "disagree": 0}}, "PBE0-D3(BJ) against ωB97M-V": {"on_each_member's_sign": {"agree": 5, "disagree": 0}, "on_each_pair's_order": {"agree": 10, "disagree": 0}, "mean_difference": 0.244, "mean_absolute_difference_as_percent_of_the_mean_size": 6.7, "mean_absolute_difference_in_changes_between_members_as_percent_of_their_mean_size": 6.7}, "r²SCAN-D4 against ωB97M-V": {"on_each_member's_sign": {"agree": 5, "disagree": 0}, "on_each_pair's_order": {"agree": 10, "disagree": 0}, "mean_difference": 0.86, "mean_absolute_difference_as_percent_of_the_mean_size": 23.6, "mean_absolute_difference_in_changes_between_members_as_percent_of_their_mean_size": 16.2}, "B2GP-PLYP-D3(BJ) against ωB97M-V": {"on_each_member's_sign": {"agree": 5, "disagree": 0}, "on_each_pair's_order": {"agree": 10, "disagree": 0}, "mean_difference": 0.498, "mean_absolute_difference_as_percent_of_the_mean_size": 13.7, "mean_absolute_difference_in_changes_between_members_as_percent_of_their_mean_size": 11.2}, "CCSD(T) against ωB97M-V": {"on_each_member's_sign": {"agree": 5, "disagree": 0}, "on_each_pair's_order": {"agree": 10, "disagree": 0}, "mean_difference": 0.18, "mean_absolute_difference_as_percent_of_the_mean_size": 4.9, "mean_absolute_difference_in_changes_between_members_as_percent_of_their_mean_size": 9.4}}}]}